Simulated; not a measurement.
{"formula": "C26H24CoN2O12", "space_group": "P-1", "property": "band gap", "method": {"name": "HSE06, without phonons or spin–orbit coupling", "program": "dft", "known_error": "In our tests on 44 magnetic insulators of 3d metals, HSE06 missed the measured gap, mostly an edge of absorption, by 0.7 eV on average, and was usually too wide."}, "notes": ["The least direct gap is taken within one spin.", "Excitations within a partly filled d shell can absorb light far below this gap.", "Coordinates of k are in the reciprocal axes of the conventional cell.", "The remaining notes are on the crystal's structure and ground state.", "r²SCAN+rVV10 can choose the wrong magnetic order, or give one to a crystal that really has none."], "caution": "The crystal's structure or ground state is in some doubt; see the notes after the results.", "structure": {"cell": {"a": 6.699, "b": 8.358, "c": 11.18, "alpha": 86.4, "beta": 90.3, "gamma": 83.95}, "sites": [["N", "2i", 0.0943, 0.8009, 0.8995], ["H", "2i", 0.077, 0.5419, 0.1763], ["H", "2i", 0.1341, 0.3267, 0.036], ["H", "2i", 0.1993, 0.7792, 0.2162], ["H", "2i", 0.2025, 0.0362, 0.6198], ["H", "2i", 0.2457, 0.6114, 0.5004], ["H", "2i", 0.3045, 0.8594, 0.3592], ["H", "2i", 0.2917, 0.4088, 0.3502], ["H", "2i", 0.3329, 0.9071, 0.8242], ["H", "2i", 0.3071, 0.0493, 0.1381], ["H", "2i", 0.3462, 0.094, 0], ["H", "2i", 0.4052, 0.706, 0.6747], ["H", "2i", 0.4349, 0.7471, 0.2101], ["Co", "1a", 0, 0, 0], ["C", "2i", 0.0137, 0.3251, 0.1004], ["C", "2i", 0.0202, 0.5539, 0.8212], ["C", "2i", 0.1712, 0.5619, 0.736], ["C", "2i", 0.1892, 0.2133, 0.8087], ["C", "2i", 0.1935, 0.2756, 0.68], ["C", "2i", 0.2056, 0.4394, 0.6474], ["C", "2i", 0.2121, 0.1623, 0.5941], ["C", "2i", 0.2413, 0.485, 0.5277], ["C", "2i", 0.2431, 0.8069, 0.8203], ["C", "2i", 0.2507, 0.2089, 0.4752], ["C", "2i", 0.2649, 0.3713, 0.4426], ["C", "2i", 0.2846, 0.0871, 0.3844], ["C", "2i", 0.2841, 0.693, 0.7368], ["O", "2i", 0.037, 0.1457, 0.8438], ["O", "2i", 0.278, 0.9374, 0.4266], ["O", "2i", 0.2929, 0.0143, 0.0567], ["O", "2i", 0.3196, 0.737, 0.2632], ["O", "2i", 0.3197, 0.1259, 0.2793], ["O", "2i", 0.3419, 0.2251, 0.8715]], "relaxed_in": "r²SCAN+rVV10", "starting_structure": "a measured one from the Crystallography Open Database"}, "values": {"band_gap_eV": 3.47, "gap_type": "between opposite spins", "valence_top_at": "zone-boundary point k = (0, 0.5, 0)", "conduction_bottom_at": "zone-boundary point k = (0.5, 0.5, 0.5)", "least_direct_gap_eV": 3.48, "least_direct_gap_at": "zone-boundary point k = (0.5, 0.5, 0.5)"}, "ground_state": {"method": "r²SCAN+rVV10", "program": "dft", "energy_above_hull_meV_per_atom": 161, "band_gap_eV": 1.56, "magnetic_order": "ferromagnetic", "kind_of_order_is_decided_in_this_method": false}, "notes_on_the_results": {"notes": ["The valence top is in the minority spin, and the conduction bottom in the other.", "The remaining notes are on the crystal's structure and ground state.", "Its volume ends 5% smaller than in the measured structure from which it began. The calculation leaves out thermal and zero-point expansion.", "The magnetic order is undecided, since the lowest states are too close to rank with confidence."]}, "run_times": {"this_property": ["HSE06 single point with band energies (65 atoms, 12 k-points, bands at 6 k-points, spin-polarised): 85 s on 32 vCPUs (AMD EPYC)."]}}